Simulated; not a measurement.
{"material": "amorphous In₅₁Sn₃₃Hf₁₆ oxide", "family": "amorphous oxide semiconductors", "design": {"base": "In", "second": "Hf", "second_percent": 16, "third": "Sn", "third_percent": 33, "fourth": null, "fourth_percent": 0}, "nominal_atomic_percent": {"Hf": 5.83, "In": 18.58, "O": 63.57, "Sn": 12.02}, "method": "One cell of this glass, which learned potentials quenched from the melt and DFT then relaxed. One cell's values scatter about the glass's. Springs kept the hot anions from pairing. So fast a quench leaves more disorder than a real glass has, and the composition may really crystallise or unmix. VASP then calculated the cells in r²SCAN+rVV10 at one k-point, without spin. A cell counts as relaxed if no force is over 0.15 eV/Å. A learned potential proposes how the ions follow a strain or a field, and directions in which it slides are pinned. That can leave one cell's modulus a fifth too high. The moduli are Voigt's averages, an upper bound. Neighbours are counted within 1.32 times the cation's usual distance to its three nearest anions, and their means are over the cations. The mean bond length averages each kind of bond's median. The formation energy is from the elements' crystals and molecules, whose runs had their own cutoff and k-meshes, with no correction. The electrons' responses are plain r²SCAN's. The spectrum is of independent electrons on a finer mesh, with the empty bands raised by HSE06's shift. Tauc's line is fitted where α is 30,000 to 200,000 per cm, and no gap is given where it ends well below the cells' lowest transitions. The index is at 633 nm, from ε∞ in a finite field, with that spectrum's dispersion.", "check_against_measurements": {"summary": "Against measurements on dense films and bulk glasses of oxides and oxynitrides, this method's mean error, and its root-mean-square error in a change, were: density 1% low and 5% (45 cases); Young's modulus 18% low and 21% (29 cases); index 1% high and 3% (34 cases); dielectric constant κ 3% low and 37% (76 cases); Tauc gap 13% low and 23% (31 cases, and 1 with no value). Over amorphous materials of all sorts, they were 1% high and 2% for 50 bond lengths, and 1% high and 13% for 53 coordination numbers. No formation energy or thermal conductivity was compared.", "properties": {"density": {"bar": "met", "least_change_taken_as_resolved": "12%"}, "Young's modulus": {"bar": "missed, with an error in a change of 21% (23% among films), against a bar of 11% and 64% for predicting no change", "least_change_taken_as_resolved": "26%"}, "refractive index": {"bar": "missed, with an error in a change of 4.1% among films, against a bar of 3.5% and 19% for predicting no change", "least_change_taken_as_resolved": "7%"}, "dielectric constant κ": {"bar": "missed, with an error in a change of 37% (45% among films), against a bar of 15% and 90% for predicting no change", "least_change_taken_as_resolved": "57%"}, "mean bond length": {"bar": "missed, with an error in a change of 2.7% among films, against a bar of 2% and 22% for predicting no change", "least_change_taken_as_resolved": "4%"}, "mean coordination number": {"bar": "missed, with an error in a change of 13% (15% among films), against a bar of 10% and 69% for predicting no change", "least_change_taken_as_resolved": "17%"}}}, "atoms_in_the_cell": {"Hf": 5, "In": 18, "O": 61, "Sn": 12}, "density_g_per_cm3": 7.241, "youngs_modulus_gpa": 105.164, "mean_coordination": 5.971, "mean_bond_length_angstrom": 2.127, "formation_energy_ev_per_atom": -2.041, "bulk_modulus_gpa": 131.867, "shear_modulus_gpa": 38.463, "failures": [], "structure_from_the_learned_potential": {"cubic_cell_side_angstrom": 10.732, "positions_angstrom": {"Hf": [[2.038, 10.062, 5.264], [4.559, 0.022, 0.289], [4.912, 9.073, 3.916], [2.288, 0.805, 2.301], [1.069, 3.949, 8.184]], "In": [[6.335, 1.647, 2.491], [5.559, 4.713, 5.246], [10.216, 1.664, 6.409], [8.44, 4.106, 4.346], [4.776, 6.586, 0.946], [3.126, 3.203, 0.658], [7.955, 0.765, 9.611], [7.935, 4.272, 7.556], [2.214, 0.314, 8.183], [5.336, 1.992, 8.281], [6.232, 3.756, 10.668], [10.126, 7.279, 4.113], [9.824, 3.032, 1.589], [2.308, 7.238, 6.78], [10.071, 6.832, 8.798], [1.471, 3.862, 4.329], [0.538, 1.021, 10.504], [7.075, 0.825, 5.892]], "O": [[2.757, 1.179, 0.04], [5.579, 2.357, 6.292], [4.325, 3.49, 9.37], [6.893, 8.655, 3.866], [2.905, 1.057, 6.189], [0.861, 0.734, 4.0], [0.409, 7.803, 7.303], [2.725, 2.384, 3.533], [3.626, 4.025, 5.186], [1.126, 9.918, 9.649], [9.985, 4.808, 8.206], [0.393, 9.025, 4.583], [8.752, 5.98, 3.261], [8.242, 0.488, 2.594], [7.793, 4.008, 1.319], [8.414, 2.735, 6.116], [2.989, 8.138, 4.904], [1.061, 2.023, 8.654], [4.721, 4.443, 1.234], [5.583, 9.319, 5.903], [7.784, 5.498, 5.813], [7.218, 2.925, 8.973], [9.403, 1.774, 0.022], [1.111, 2.383, 1.443], [0.28, 7.306, 10.551], [0.571, 10.377, 1.614], [6.546, 3.393, 3.821], [4.243, 7.463, 2.725], [5.832, 4.801, 7.343], [4.2, 0.263, 8.872], [1.094, 7.478, 2.256], [5.372, 6.749, 5.002], [1.169, 6.05, 4.813], [7.906, 9.636, 0.035], [3.33, 10.445, 3.773], [10.22, 5.024, 1.051], [5.719, 5.947, 9.933], [8.349, 6.323, 9.997], [5.619, 9.929, 1.987], [1.739, 4.379, 10.178], [9.33, 8.684, 2.606], [3.108, 9.723, 1.255], [0.647, 10.633, 6.717], [4.311, 1.523, 1.81], [10.178, 3.302, 3.632], [3.986, 7.305, 8.0], [9.29, 0.497, 7.998], [9.022, 0.062, 5.349], [6.942, 7.359, 1.204], [8.91, 8.024, 5.781], [0.761, 3.299, 6.261], [5.642, 0.723, 4.285], [5.38, 8.981, 9.913], [6.561, 7.832, 7.765], [2.838, 7.047, 0.224], [2.953, 9.377, 7.095], [2.512, 5.234, 7.641], [2.224, 5.019, 2.449], [6.249, 1.424, 0.182], [6.561, 0.21, 7.898], [8.924, 8.535, 8.608]], "Sn": [[2.529, 6.786, 3.474], [6.985, 7.569, 5.758], [9.763, 9.429, 7.026], [1.497, 8.77, 0.555], [4.089, 2.017, 4.952], [7.206, 8.003, 9.701], [1.287, 5.816, 0.782], [4.938, 9.195, 7.851], [10.005, 10.409, 3.44], [4.388, 5.423, 8.502], [8.434, 5.923, 1.273], [7.514, 9.276, 2.002]]}}, "structure_relaxed_by_dft": {"cubic_cell_side_angstrom": 10.712, "positions_angstrom": {"Hf": [[2.042, 10.046, 5.269], [4.55, 0.007, 0.284], [4.906, 9.06, 3.904], [2.285, 0.8, 2.308], [1.057, 3.942, 8.166]], "In": [[6.324, 1.655, 2.481], [5.54, 4.733, 5.225], [10.191, 1.668, 6.403], [8.421, 4.096, 4.347], [4.767, 6.586, 0.927], [3.114, 3.195, 0.655], [7.933, 0.758, 9.586], [7.912, 4.273, 7.55], [2.219, 0.319, 8.18], [5.315, 1.978, 8.263], [6.211, 3.751, 10.641], [10.125, 7.265, 4.097], [9.789, 3.003, 1.595], [2.302, 7.206, 6.738], [10.061, 6.818, 8.79], [1.461, 3.846, 4.313], [0.53, 1.01, 10.48], [7.056, 0.793, 5.879]], "O": [[2.753, 1.168, 0.016], [5.573, 2.351, 6.281], [4.302, 3.477, 9.348], [6.893, 8.635, 3.855], [2.908, 1.079, 6.197], [0.868, 0.746, 4.001], [0.427, 7.795, 7.306], [2.729, 2.383, 3.525], [3.611, 4.044, 5.164], [1.123, 9.879, 9.625], [9.956, 4.793, 8.191], [0.403, 9.015, 4.579], [8.749, 5.96, 3.254], [8.234, 0.503, 2.582], [7.768, 3.995, 1.315], [8.388, 2.739, 6.108], [2.992, 8.136, 4.881], [1.042, 2.02, 8.635], [4.705, 4.442, 1.232], [5.589, 9.339, 5.889], [7.767, 5.507, 5.799], [7.197, 2.917, 8.957], [9.373, 1.765, 0.016], [1.105, 2.373, 1.443], [0.234, 7.303, 10.574], [0.566, 10.359, 1.617], [6.519, 3.411, 3.796], [4.25, 7.445, 2.709], [5.812, 4.794, 7.319], [4.2, 0.24, 8.865], [1.106, 7.459, 2.277], [5.335, 6.774, 5.011], [1.183, 6.039, 4.824], [7.89, 9.609, 0.03], [3.341, 10.445, 3.789], [10.201, 4.993, 1.048], [5.711, 5.932, 9.903], [8.331, 6.287, 9.966], [5.609, 9.902, 1.985], [1.733, 4.386, 10.147], [9.325, 8.669, 2.597], [3.097, 9.698, 1.273], [0.652, 10.625, 6.71], [4.291, 1.513, 1.795], [10.153, 3.287, 3.63], [3.969, 7.294, 7.979], [9.273, 0.492, 7.986], [9.007, 0.066, 5.33], [6.937, 7.336, 1.201], [8.911, 8.019, 5.764], [0.751, 3.305, 6.242], [5.642, 0.723, 4.261], [5.362, 8.942, 9.904], [6.545, 7.804, 7.743], [2.818, 7.036, 0.212], [2.954, 9.364, 7.073], [2.508, 5.211, 7.608], [2.218, 4.994, 2.443], [6.228, 1.408, 0.182], [6.552, 0.2, 7.893], [8.899, 8.511, 8.585]], "Sn": [[2.55, 6.748, 3.475], [6.987, 7.563, 5.738], [9.764, 9.408, 7.022], [1.482, 8.753, 0.568], [4.089, 2.024, 4.942], [7.194, 7.974, 9.678], [1.277, 5.803, 0.788], [4.929, 9.169, 7.831], [9.985, 10.398, 3.438], [4.369, 5.412, 8.479], [8.426, 5.903, 1.267], [7.511, 9.258, 1.994]]}}, "run_times": ["melt and quench on the learned potential PET-MAD-S 1.6 (with VASP's single points, to correct its pressure), 6 runs (96 to 104 atoms): 2,951 to 5,068 s each on 16 vCPUs (AMD EPYC, Intel Xeon).", "r²SCAN+rVV10 relaxation in VASP, 6 runs (96 to 104 atoms): 871 to 4,294 s each on 16 vCPUs (AMD EPYC, Intel Xeon).", "r²SCAN response to a field in VASP, 4 runs (99 to 104 atoms): 1,891 to 3,932 s each on 16 vCPUs (AMD EPYC).", "r²SCAN+rVV10 force constants in VASP, 4 runs (99 to 104 atoms): 902 to 1,870 s each on 16 vCPUs (AMD EPYC, Intel Xeon).", "r²SCAN+rVV10 elastic constants in VASP, 6 runs (96 to 104 atoms): 1,676 to 3,071 s each on 16 vCPUs (AMD EPYC, Intel Xeon).", "HSE06 levels in VASP, 4 runs (99 to 104 atoms): 277 to 340 s each on 16 vCPUs (AMD EPYC).", "r²SCAN optical spectrum in VASP, 4 runs (99 to 104 atoms): 1,503 to 2,597 s each on 16 vCPUs (AMD EPYC)."]}